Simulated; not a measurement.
{"formula": "NbV2S6", "space_group": "C2/m", "property": "electric field gradients and quadrupole couplings", "method": {"name": "r²SCAN+rVV10", "program": "dft", "known_error": "In our tests on 74 crystals, none a known magnet or with a U, 83 quadrupole couplings lay typically 10% from the measured ones, but small ones can be far off, and in four salts with nearly degenerate d orbitals Fe's Mössbauer splittings were mostly 1.6 to 3 times too large."}, "notes": ["The gradients are for atoms at rest. Vzz is the tensor's principal value of largest size. A coupling is the size of eQVzz/h, for the isotope's tabulated quadrupole moment Q (Stone, IAEA, INDC(NDS)-0833, 2021). A site's number counts its element's sites in the structure's order.", "The gradients are those of the magnetic state, whose order, uneven filling of the orbitals or slight distortion can give a site a gradient or an asymmetry that the structure's symmetry forbids. Where it makes a site's atoms differ, the largest is given. An NQR line leaves out the hyperfine field of that order, which would split it.", "The remaining notes are on the crystal's structure and ground state.", "Without a U, r²SCAN+rVV10 can turn an insulating sulfide or selenide with moments into a metal, as r²SCAN did GaV₄S₈ in our tests, though most such metals had no gap in HSE06 either.", "r²SCAN+rVV10 can give a metal moments that are too large, or that the real one lacks, and can choose the wrong order."], "caution": "Some of these results are doubtful; see the notes after them.", "values": {"sites": {"Nb": {"Vzz_1e21_V_per_m2": -6.51, "asymmetry": 0.24, "Vzz_axis": "at 46° to its shortest bond (to S)", "isotope": "93Nb", "quadrupole_coupling_size_MHz": 50.4, "highest_NQR_line_MHz": 8.36}, "V": {"Vzz_1e21_V_per_m2": -3.67, "asymmetry": 0.26, "isotope": "51V", "quadrupole_coupling_size_MHz": 4.62, "highest_NQR_line_MHz": 0.983}, "S1": {"Vzz_1e21_V_per_m2": -3.15, "asymmetry": 0.54, "isotope": "33S", "quadrupole_coupling_size_MHz": 5.28, "highest_NQR_line_MHz": 2.77}, "S2": {"Vzz_1e21_V_per_m2": -4.13, "asymmetry": 0.02, "isotope": "33S", "quadrupole_coupling_size_MHz": 6.92, "highest_NQR_line_MHz": 3.46}, "S3": {"Vzz_1e21_V_per_m2": 3.14, "asymmetry": 0.86, "isotope": "33S", "quadrupole_coupling_size_MHz": 5.28, "highest_NQR_line_MHz": 2.95}}}, "structure": {"cell": {"a": 15.25, "b": 3.324, "c": 7.113, "beta": 108.57}, "sites": [["Nb", "2a", 0, 0, 0], ["V", "4i", 0.3257, 0, 0.6584], ["S", "4i", 0.1689, 0, 0.0959], ["S", "4i", 0.1672, 0, 0.5756], ["S", "4i", 0.4958, 0, 0.7448]], "relaxed_in": "r²SCAN+rVV10", "starting_structure": "a calculated one from the Alexandria database"}, "ground_state": {"method": "r²SCAN+rVV10", "program": "dft", "energy_above_hull_meV_per_atom": 56, "magnetic_order": "ferromagnetic", "kind_of_order_is_decided_in_this_method": false}, "notes_on_the_results": {"notes": ["By Löwdin's projections, Nb's d orbitals hold 3.88 electrons, and dxy + dx²−y² − (dxz + dyz)/2 − dz² is −0.12, with z along the axis of Vzz. These counts move charge from anions to cations, so they compare only between sites with like neighbours, and to about 0.03 electron. A positive imbalance makes Vzz more positive, but uneven p orbitals, which aren't counted, often outweigh it.", "At V, S1, S2 and S3, a coarser mesh of k-points may change the gradient by up to a quarter, or by 0.04 × 10²¹ V/m² where it is small.", "Where the asymmetry is near 1, Vzz's sign and axis say little.", "The remaining notes are on the crystal's structure and ground state.", "The search of magnetic orders also led to another form, with space group P-1 and 19.35 Å³ per atom, which is 10 meV per atom lower, and which the energy above the hull doesn't count.", "The magnetic order is undecided, since the lowest states are too close to rank with confidence."]}, "run_times": {"this_property": ["r²SCAN+rVV10 single point with electric field gradients, 2 runs (9 atoms, spin-polarised): 60 s (1,323 k-points) and 1.9 min (2,592 k-points) on 16 vCPUs (AMD EPYC).", "r²SCAN+rVV10 single point (9 atoms, 768 k-points, spin-polarised): 40 s on 16 vCPUs (AMD EPYC).", "Together these used 57 vCPU-minutes."]}}